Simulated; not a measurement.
{"formula": "TiFeRuGa", "space_group": "I-4m2", "property": "a calculation that gave no result", "of": {"calculation": "magnetocrystalline anisotropy", "settings": {"functional": "r2SCAN", "self-consistent": false}}, "method": {"name": "magnetocrystalline anisotropy, for the crystal as relaxed in r²SCAN", "program": "dft"}, "notes": ["The remaining notes are on the crystal's structure and ground state.", "r²SCAN puts the magnetic metals Cr, Fe and Co too low in energy beside many of their compounds, so one that has been made can seem unstable, most of all where that element is among its competing phases.", "A non-collinear magnetic order, of which none was calculated, may be lower.", "r²SCAN can give a metal moments that are too large, or that the real one lacks, and can choose the wrong order."], "caution": "The crystal's structure or ground state is in some doubt; see the notes after the results.", "structure": {"cell": {"a": 4.161, "c": 6.188}, "sites": [["Ti", "2a", 0, 0, 0], ["Fe", "2c", 0, 0.5, 0.25], ["Ru", "2d", 0, 0.5, 0.75], ["Ga", "2b", 0, 0, 0.5]], "relaxed_in": "r²SCAN", "starting_structure": "a calculated one from the Open Quantum Materials Database"}, "ground_state": {"method": "r²SCAN", "program": "dft", "energy_above_hull_meV_per_atom": 89, "magnetic_order": "antiferromagnetic"}, "notes_on_the_results": {"notes": ["The anisotropy is not settled, since the spins' response to spin–orbit coupling comes out unstable. An unstable response may be the method's fault, or the calculated collinear order may be no minimum.", "The remaining notes are on the crystal's structure and ground state.", "The crystal's relaxation began in space group F-43m with 4 atoms in the primitive cell, and didn't keep that symmetry.", "Against the structure on which the magnetic orders were first compared, the lowest one's relaxation strains the crystal by up to 3.7%."]}, "run_times": {"this_calculation": ["r²SCAN single point with force-theorem magnetic anisotropy, stopped by an error, 3 runs (16 atoms, 243 k-points, spin-polarised): 97 s to 2.6 min each on 16 vCPUs (AMD EPYC), summing to 6.2 min."]}}